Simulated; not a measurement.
{"formula": "Ca2MnAlO5", "space_group": "Ima2", "property": "orbital make-up of the electronic states", "method": {"name": "r²SCAN+U (U = 1.7 eV on Mn), with Löwdin's projections of the states", "program": "our DFT code", "known_error": "In our tests on eleven compounds of Cr to Ni, VASP's U, which acts on other orbitals than our DFT code's, gave the d states 1 to 9 points more of the valence edge, in one made the lowest empty state another band's, and moved the d states' centre up by up to 0.4 eV and the anion's p down by up to 0.6 in the five where those were compared, while another choice of orbitals often changes a share by 10 to 60% of itself."}, "notes": ["Our DFT code projects the states on free atoms' orbitals, made orthogonal by Löwdin's method, and our own script averages over energy, so counts and shares are approximate.", "A shell's centre is the mean energy of the middle 80% of its filled states, over all its element's atoms, and its marks are the means around their 10% and 90% points. Its count includes its share of the bonds, so a formally empty shell has one too.", "What a shell has below the lowest energy that is counted, as in the 2s bands of N, O and F, is left out, so its count can be short.", "Energies are from the Fermi level, and states are counted down to −12 eV. A shell may have gaps between its marks, so its centre is a mean and needn't be a level. Weight in a distant band can pull a mark far out, and the centre too.", "The U lowers the filled states of the shell that it acts on and raises the empty ones, so these figures depend on its size.", "Densities of states are of both spins, and are converged to about 5%, except beside narrow peaks and in dips. Those at the Fermi level are averaged over about 0.1 eV, so beside a steep edge they take in its tail.", "The rest of the states lies in shells that aren't named, such as most elements' outer s, or in no orbital, as between the atoms. Most metals' empty p shells aren't projected on, so their neighbours' counts and shares take in part of that weight.", "The empty d shell of Ca is projected on for the shares, and not for the counts.", "The d shell of Ca is wide enough to take in part of the neighbours' states, so its weight at the Fermi level can be too high.", "The remaining notes are on the crystal's structure and ground state.", "r²SCAN+U can choose the wrong magnetic order, or give one to a crystal that really has none."], "caution": "The crystal's structure or ground state is in some doubt; see the notes after the results.", "structure": {"cell": {"a": 14.676, "b": 5.551, "c": 5.285}, "sites": [["Ca", "8c", 0.1108, 0.0294, 0], ["Mn", "4a", 0, 0, 0.4901], ["Al", "4b", 0.25, 0.5736, 0.0308], ["O", "4b", 0.25, 0.6445, 0.3639], ["O", "8c", 0.0135, 0.7464, 0.2417], ["O", "8c", 0.1478, 0.0709, 0.4605]], "relaxed_in": "r²SCAN+U (U = 1.7 eV on Mn)", "starting_structure": "a measured one from the Crystallography Open Database"}, "values": {"filled_shells": {"Mn 3d": {"electrons_per_atom": 4.9, "centre_eV": -4.07, "lower_mark_eV": -6.2, "upper_mark_eV": -1.2}, "Al 3p": {"electrons_per_atom": 0.7, "centre_eV": -4.7, "lower_mark_eV": -6.1, "upper_mark_eV": -2.8}, "O 2p": {"electrons_per_atom": 5.3, "centre_eV": -3.68, "lower_mark_eV": -5.9, "upper_mark_eV": -2.0}}, "states_at_the_fermi_level_per_eV_per_atom": 0.063, "mean_states_per_eV_per_atom_in_ranges_from_the_fermi_level": {"−1.5 to 0 eV": 0.087, "−0.3 to 0 eV": 0.075, "0 to 0.3 eV": 0.044, "0 to 1.5 eV": 0.037}, "shares_at_the_fermi_level_percent": {"O 2p": 47, "Mn 3d": 46, "Ca 3d": 1, "the rest": 5}, "states_at_the_fermi_level_per_eV_per_atom_of_its_element": {"Ca 3d": 0.002, "Mn 3d": 0.26, "Al 3p": 0.003, "O 2p": 0.053}}, "ground_state": {"method": "r²SCAN+U", "program": "our DFT code", "energy_above_hull_meV_per_atom": 3, "magnetic_order": "ferromagnetic", "kind_of_order_is_decided_in_this_method": false}, "notes_on_the_results": {"notes": ["Within 1.5 eV of the Fermi level the density of states, per eV and atom and averaged over about 0.1 eV, is highest (0.36) at the lower end of that range. Within 1.5 eV of the Fermi level it is lowest (0.020) at −1.30 eV.", "The remaining notes are on the crystal's structure and ground state.", "The electrons with a U may settle in several states, and this is the lowest that a search found in this cell.", "The crystal comes out as a metal with its U, which suits insulators: a U favours moments, and an order of charges or orbitals that would open a gap can be missed."]}, "run_times": {"this_property": ["Our DFT code, r²SCAN+U single point with density of states, 2 runs (18 atoms, 7×7×7 k-mesh, 13×13×13 k-mesh for the density of states, spin-polarised): 3.0 to 4.0 min each on 16 vCPUs (AMD EPYC).", "Of these, the runs added for the analysis of the shells used 63 vCPU-minutes.", "Of these, the runs added for the analysis of the Fermi level used 48 vCPU-minutes."]}}